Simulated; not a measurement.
{"formula": "SrCo(PO4)2", "space_group": "C2/m", "property": "effective masses", "method": {"name": "r²SCAN+U without spin–orbit coupling or phonons, as the bare bands' conductivity masses, averaged over each edge's carriers at 300 K", "program": "The DFT code and BoltzTraP2 26.3.1"}, "notes": ["A carrier's mass is the harmonic mean over directions.", "The distance to the next band is the least at one k-point, among the states within 0.1 eV of the edge.", "The moments are held in their order, which a real crystal may have lost at 300 K. Another order, even of nearly the same energy, can halve or double a heavy mass.", "Values are capped at 50 mₑ. A heavier mass is only rough, and the interpolation's noise can make it far too light.", "These masses can depend strongly on the U, and with the same U two codes differed by a quarter in one of our tests. Real carriers in such a crystal may hop as small polarons, which are left out.", "The remaining notes are on the crystal's structure and ground state.", "In our tests on oxides, the gap in r²SCAN with a U missed measured ones by 0.5 eV on average, and was about as often too wide as too narrow.", "r²SCAN+U can choose the wrong magnetic order, or give one to a crystal that really has none."], "caution": "Some of these results are doubtful; see the notes after them.", "values": {"electron_mass_mₑ": 5.8, "electron_masses_by_direction_mₑ": {"along b": 2.6, "along a": 7.5, "normal to the ab plane": "over 50"}, "electron_density_of_states_mass_mₑ": 7.3, "effective_density_of_conduction_states_at_300_K_per_cm3": 4.9e+20, "distance_to_the_next_conduction_band_of_its_spin_eV": 0.62, "hole_mass_mₑ": 2.1, "hole_masses_by_direction_mₑ": {"along b": 1.2, "at 6° from [10−1]": 1.9, "at 3° from [101]": 12}, "hole_density_of_states_mass_mₑ": 2.8, "effective_density_of_valence_states_at_300_K_per_cm3": 1.2e+20, "distance_to_the_next_valence_band_of_its_spin_eV": 0.03}, "structure": {"cell": {"a": 7.699, "b": 5.089, "c": 7.319, "beta": 94.97}, "sites": [["Sr", "2a", 0, 0, 0], ["Co", "2c", 0, 0, 0.5], ["P", "4i", 0.3721, 0, 0.7037], ["O", "4i", 0.2349, 0, 0.5371], ["O", "4i", 0.3105, 0, 0.894], ["O", "8j", 0.0133, 0.2505, 0.3114]], "relaxed_in": "r²SCAN+U (U = 2.3 eV on Co)", "starting_structure": "a calculated one from the Alexandria database"}, "ground_state": {"method": "r²SCAN+U", "program": "dft", "energy_above_hull_meV_per_atom": 88, "magnetic_order": "antiferromagnetic"}, "notes_on_the_results": {"notes": ["Electrons: 2.61 mₑ along b, 7.49 along a and 22000 normal to the ab plane, with a harmonic mean of 5.81. Their density-of-states mass, with all bands and valleys, is 7.30 mₑ. At the edge's own wavevector, the next band of its spin lies 0.68 eV higher. Among the states within 0.1 eV of the edge, that vertical distance falls to about 0.62 eV.", "The gap of these bands, 0.78 eV, is well under HSE06's, 2.05, but HSE06 can overstate the gaps of such compounds, so either may be the nearer.", "The magnetic cell is twice as large as the crystal's primitive cell. That folds the bands, so the next band can be the same one, brought from another wavevector."], "on_the_method": {"known_error": "We have no test on magnets or on bands as narrow as its electrons', whose masses depend strongly on the functional and the U, and whose real carriers often hop as small polarons."}}, "run_times": {"this_property": ["r²SCAN+U single point with band energies, 5 runs (24 atoms, 192 k-points, spin-polarised): from 29 s (bands at 59 k-points) to 51 s (bands at 294 k-points) on 16 vCPUs (AMD EPYC), summing to 3.7 min.", "BoltzTraP2, band interpolation and Boltzmann transport (24 atoms, 12 bands, 407 irreducible k-points): 7 s on 4 vCPUs (AMD EPYC).", "Together these used 59 vCPU-minutes."]}}